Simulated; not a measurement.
{"formula": "C26H18Cl6FeN10S2", "space_group": "P-1", "property": "refractive index and optical absorption", "method": {"name": "r²SCAN+rVV10 by independent particles, moved to HSE06's gap, without excitons, local fields, phonons or spin–orbit coupling", "program": "dft"}, "notes": ["The onsets rest on HSE06's gap, which is too narrow in such crystals, and leave out excitons, which lower a real edge and so take back much of that error, or reverse it. In our two tests, that gap lay 0.3 and 0.4 eV above the measured edge of absorption.", "Coordinates of k are in the reciprocal axes of the conventional cell."], "caution": "Some of these results are doubtful; see the notes after them.", "values": {"refractive_index_at_long_wavelengths": 1.92, "electronic_permittivity": 3.7, "refractive_index_at_589_nm": 2.02, "refractive_index_at_589_nm_by_polarisation": {"at 34° from b": 1.79, "at 36° from c": 2.06, "at 52° from a": 2.18}, "birefringence_at_long_wavelengths": 0.308, "birefringence_at_589_nm": 0.395, "abbe_number": null, "onset_of_direct_absorption_at_1_per_μm_eV": 2.6, "onset_above_band_gap_eV": 0.02, "onset_of_direct_absorption_at_10_per_μm_eV": 2.86, "direct_absorption_at_589_nm_per_μm": 0, "efficiency_of_an_ideal_solar_cell_0.5_μm_thick_by_direct_absorption_percent": 9.1}, "structure": {"cell": {"a": 8.327, "b": 8.174, "c": 11.272, "alpha": 87.06, "beta": 83.21, "gamma": 75.42}, "sites": [["Fe", "1a", 0, 0, 0], ["C", "2i", 0.0945, 0.2549, 0.8112], ["C", "2i", 0.0857, 0.1555, 0.213], ["C", "2i", 0.1881, 0.1705, 0.2983], ["C", "2i", 0.2483, 0.4511, 0.0851], ["C", "2i", 0.2927, 0.7629, 0.5514], ["C", "2i", 0.3089, 0.5143, 0.1805], ["C", "2i", 0.2957, 0.9511, 0.1152], ["C", "2i", 0.3521, 0.3315, 0.0117], ["C", "2i", 0.3369, 0.8427, 0.0145], ["C", "2i", 0.3495, 0.0691, 0.2917], ["C", "2i", 0.4047, 0.9579, 0.1984], ["C", "2i", 0.4709, 0.4552, 0.2029], ["C", "2i", 0.481, 0.7284, 0.9655], ["N", "2i", 0.0609, 0.1673, 0.8913], ["N", "2i", 0.1361, 0.0475, 0.123], ["N", "2i", 0.2131, 0.8425, 0.947], ["N", "2i", 0.2653, 0.7365, 0.8587], ["N", "2i", 0.4281, 0.6662, 0.8696], ["H", "2i", -0.0403, 0.2334, 0.2156], ["H", "2i", 0.1186, 0.4989, 0.0702], ["H", "2i", 0.1401, 0.2613, 0.3685], ["H", "2i", 0.2271, 0.6101, 0.2373], ["H", "2i", 0.292, 0.6838, 0.6318], ["H", "2i", 0.3067, 0.283, 0.9383], ["H", "2i", 0.4313, 0.0757, 0.3581], ["H", "2i", 0.47, 0.1234, 0.809], ["H", "2i", 0.528, 0.4997, 0.2721], ["S", "2i", 0.1381, 0.3805, 0.7022], ["Cl", "2i", 0.1512, 0.7141, 0.4614], ["Cl", "2i", 0.2306, 0.9761, 0.5951], ["Cl", "2i", 0.4991, 0.7169, 0.4759]], "relaxed_in": "r²SCAN+rVV10", "starting_structure": "a measured one from the Crystallography Open Database"}, "ground_state": {"method": "r²SCAN+rVV10", "program": "dft", "energy_above_hull_meV_per_atom": 353, "magnetic_order": "none"}, "notes_on_the_results": {"notes": ["The shift to HSE06's gap, of 1.20 eV, is probably set by d or f levels. It would then be false for the other transitions, and this spectrum far from the real one.", "Every transition is moved up by 1.20 eV, which makes the least direct gap 2.59 eV, as in HSE06. That is also its band gap, to within 0.02 eV.", "The transition across r²SCAN+rVV10's least direct gap, at the zone-boundary point k = (0.5, 0, 0.5), is weak: its Kane energy 2|p|²/m is 0.04 eV, as a mean over polarisations. The first transition at that point whose mean Kane energy is 1 eV or more lies 1.86 eV higher.", "Some polarisation reaches 1 per μm at 2.59 eV, and at 3.78 eV all of them do, a spread of 1.19 eV. The first polarisation lies at 49° from a and the last at 39° from b, 84° apart.", "Up to 10 eV, the mean ε₂, smoothed by 0.1 eV, has 6 peaks, of which the lowest in energy and the most prominent are 1.1 at 2.9 eV, 2.7 at 4.5 eV, 3.5 at 5.5 eV and 3.6 at 7.3 eV.", "The mean index rises by 0.1344 from 656 to 486 nm, for an Abbe number of 7.6, which doesn't count, since the crystal absorbs at or near those wavelengths.", "Sunlight (AM1.5G) offers 5.2 mA/cm² above the band gap of 2.58 eV, of which a film 500 nm thick on a mirror, with no reflection at its front, absorbs 4.3. With only the radiative loss of a perfect absorber with that gap, a film's efficiency would be 9.1%.", "If this gap lies between the filled and the empty d levels of Fe, HSE06 may overstate it, since in pyrite it sets such levels over 1 eV farther apart than GW does (Zhang and Jiang, 2021, Front. Chem. 9, 747972). The onsets would then be too high, and the index too low.", "The remaining notes are on the crystal's structure and ground state.", "The crystal's relaxation moved far from the starting structure.", "Its volume ends 10% smaller than in the measured structure from which it began. The calculation leaves out thermal and zero-point expansion.", "An atom of Fe has a shortest bond of 1.91 Å, against 2.11 in the starting structure. So it may have ended in a lower spin state than the real crystal's, and then the structure, moments and gap aren't the real one's.", "In our tests on crystals of molecules, so narrow a gap in r²SCAN+rVV10 was typically 40 to 50% narrower than HSE06's."], "on_the_method": {"known_error": "In our test on pyrite, in which so large a shift was set by d levels, this method put the edge of absorption over 1 eV too high."}}, "run_times": {"this_property": ["HSE06 single point with band energies (63 atoms, 12 k-points, bands at 6 k-points): 56 s on 32 vCPUs (Intel Xeon).", "r²SCAN+rVV10 single point with independent-particle optics (63 atoms, 24 k-points, 12-point k-mesh for the optics, 293 bands, k·p interpolation between the k-points): 1.7 min on 16 vCPUs (Intel Xeon).", "r²SCAN+rVV10 single point with independent-particle optics (63 atoms, 24 k-points, 1 k-point for the optics, 82 empty bands): 66 s on 16 vCPUs (Intel Xeon).", "Together these used 75 vCPU-minutes."]}}